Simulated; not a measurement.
{"formula": "Pt2B", "space_group": "P6_3/mmc", "property": "surface energy and work function", "of": {"face": "(1 0 -1 0)", "termination": "Pt2B, with Pt2B at 0.84 Å beneath it as cut"}, "method": {"name": "r²SCAN on a slab", "program": "dft", "known_error": "In our r²SCAN tests, work functions were 0.2 eV too low on average and up to 0.7 (37 faces of 16 crystals), and five elements' mean surface energies within 21% of measurement; compounds' are untested."}, "notes": ["The surface stress is rough: in our test on one face of a metal, it went from 0.8 to 1.9 N/m with the mesh and the thickness.", "The cut breaks 33.0 Pt–Pt (2.93 to 2.94 Å) and 13.2 Pt–B (2.18 Å) bonds per nm², for the two new faces together.", "The slab is bare and stoichiometric. A learned potential (PET-OMat) chose its cut and starting positions, from which r²SCAN relaxed it. A reconstruction may have been missed, and no other thickness was tried.", "The values leave out spin–orbit coupling.", "The remaining notes are on the crystal's structure and ground state.", "A real form can lie above another if it is made at high pressure or temperature. DFT can also misrank two forms, as r²SCAN puts rutile above anatase, and hcp Co above bcc."], "caution": "The crystal's structure or ground state is in some doubt; see the notes after the results.", "structure": {"cell": {"a": 2.926, "c": 10.345}, "sites": [["Pt", "4f", "1/3", "2/3", 0.6162], ["B", "2c", "1/3", "2/3", 0.25]], "relaxed_in": "r²SCAN", "starting_structure": "a calculated one from the Materials Project", "slab": {"atoms": 30, "thickness_A": 12.7, "surface_cell": {"a": 2.93, "b": 10.35, "gamma": 90.0}}}, "values": {"surface_energy_J_per_m2": 1.21, "work_function_eV": 5.43, "tensile_surface_stress_averaged_over_directions_N_per_m": 1.4, "outer_atoms_move_out_from_slab_middle_A": {"Pt": -0.18, "B": -0.28}}, "ground_state": {"method": "r²SCAN", "program": "dft", "energy_above_hull_meV_per_atom": 91, "magnetic_order": "none"}, "notes_on_the_results": {"notes": ["The remaining notes are on the crystal's structure and ground state.", "The crystal lies 91 meV per atom above another structure of this formula, one built by analogy with a form of Pd₂B, in space group Pnnm."]}, "run_times": {"this_property": ["The learned potential PET-OMat, first guess at the structure, which DFT may not use (6 atoms): 11 s on 4 vCPUs (AMD EPYC).", "The learned potential PET-OMat, screening and relaxations of candidate slabs, 3 runs (at most 112 atoms): from 17 s (1 face) to 3.4 min (13 faces) on 16 vCPUs, summing to 4.2 min.", "r²SCAN relaxation in a fixed cell, 3 runs (cell with vacuum): from 23 s (12 atoms, 169 k-points, 4 steps) to 10 min (60 atoms, 28 k-points, 5 steps) on 16 vCPUs, summing to 17 min.", "r²SCAN single point, 3 runs: from 36 s (30 atoms, 114 k-points, cell with vacuum) to 6.6 min (60 atoms, 60 k-points, cell with vacuum) on 16 vCPUs (AMD EPYC), summing to 8.0 min.", "r²SCAN single point, 3 runs: from 6 s (6 atoms, 2,527 k-points) to 41 s (6 atoms, 2,964 k-points) on 4 vCPUs (AMD EPYC), summing to 56 s.", "Together these used 7.9 vCPU-hours.", "These runs were for 3 cuts of its faces together."]}}